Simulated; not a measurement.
{"formula": "Zn2SnO4", "space_group": "Imma", "property": "point defect", "of": {"defect": "Li on Zn's site", "site": ["Zn", "4c", 0.25, 0.25, 0.25]}, "method": {"name": "HSE06 supercell at one k-point, with the atoms held where r²SCAN left them after a search in PBEsol, and corrected for its size", "program": "VASP 6.6.1, with our DFT code for the band gap and the permittivities, and pydefect 0.10.1 for the correction", "known_error": "Only two deep acceptors' levels were checked, which were 0.06 and 0.13 eV deeper than measured; it binds localised holes less deeply than our study in r²SCAN, by up to 2 eV in the widest gaps."}, "notes": ["Only the nearest neighbours are listed, so longer bonds may be left out.", "The remaining notes are on the crystal's structure and ground state.", "The gap of an oxide of Zn, Cd, In or tetravalent Sn in r²SCAN is often half the real one."], "caution": "Some of these results are doubtful; see the notes after them.", "values": {"host_band_gap_eV": 2.82, "stable_charges": [0, -1], "further_charges_may_be_stable": true, "transition_levels": [{"charges": "0/-1", "above_valence_band_eV": null, "below_conduction_band_eV": null}]}, "structure": {"cell": {"a": 5.996, "b": 6.236, "c": 8.672}, "sites": [["Zn", "4c", 0.25, 0.25, 0.25], ["Zn", "4e", 0, 0.25, 0.641], ["Sn", "4a", 0, 0, 0], ["O", "8h", 0, 0.0168, 0.2348], ["O", "8i", 0.2332, 0.25, 0.0008]], "relaxed_in": "r²SCAN", "starting_structure": "a calculated one from the Materials Project"}, "ground_state": {"method": "r²SCAN", "program": "our DFT code", "energy_above_hull_meV_per_atom": 19, "magnetic_order": "none"}, "notes_on_the_results": {"notes": ["Charges from +1 to −1 were calculated, in a supercell of 84 atoms whose images lie 10.5 Å apart. There, at one mean-value k-point, away from Γ, VASP relaxed eight defect structures with PBEsol, and then, with r²SCAN, the best at each charge that the defect held. A relaxation stops, often at its first step in the second functional, once it is predicted to gain under 4 meV more in the first or 8 meV in the second, and that gain is counted. One that runs out of steps may have up to 50 meV left. The size correction (after Kumagai and Oba) uses a static permittivity of 10.7 to 11.2 by axis. Of two sites it is on the one that is lowest at a charge of −1, by 0.09 eV in PBEsol. Its other charges were started only there, and on another site its levels may differ.", "VASP then ran HSE06 on two of the defect's structures and on the perfect cell, with the atoms held. Those are the states that were stable in r²SCAN or might become so, and the hybrid hasn't tested any other charge. The valence-band top is the perfect cell's highest level, moved by r²SCAN's step from its k-point to the true top, and the gap of 2.8 eV is HSE06's by our DFT code. These values leave out spin–orbit coupling, which hardly changes the ground state's gap.", "As the Fermi level rises through the gap, the defect's charge goes from 0 to −1. (0/−1) isn't settled: at a charge of 0, the study in r²SCAN, with self-interaction taken out, traps its hole, and the hybrid binds it less than that study does, and by under 0.6 eV if at all, on a structure from that study. It isn't known whether the defect can turn positive.", "Counting from the valence-band top, the study from r²SCAN's energies, in the same gap, has (0/−1) at 0.76 eV. That study's energy at a charge of 0 isn't plain r²SCAN's, whose self-interaction tends to spread a carrier. The trapped hole's energy is taken from its orbital, as calculated in the same structure without that carrier.", "At a charge of −1, it has 6 O at 2.10 to 2.19 Å, where Zn had 6 O at 2.09 to 2.16 Å.", "With self-interaction taken out, the study in r²SCAN traps a hole 0.76 eV from the valence-band top, at a charge of 0. Methods can differ by half an eV or more on such a carrier, even on one structure.", "These further numbers aren't settled. A state at a charge of 0 isn't counted, since a carrier is bound less than in r²SCAN with its self-interaction taken out. If it is counted, then by HSE06's own states, at 0 and −1, (0/−1) lies 0.38 eV above the valence-band top. The energy of so spread a hole depends on the cell. At its one k-point, the perfect crystal's highest filled level lies 0.20 eV below the valence-band top, and the hole gains up to 0.13 eV by exchange with itself.", "No starting structure put a second hole into the first one's distortion, so a state with two may lie lower than any here, which would deepen its level or add one.", "HSE06 often makes so wide a gap too narrow, by a few tenths of an eV or, in the widest, by over 2 eV, so levels may lie further from one edge or both than is given, and one just inside the true gap may be missed.", "The remaining notes are on the crystal's structure and ground state.", "Learned potentials relaxed some other structures of this formula and put them higher, and DFT didn't calculate them, so one may still be lower."]}, "run_times": {"this_property": ["Our DFT code, r²SCAN single point (14 atoms, 4×4×4 k-mesh): 7 s on 4 vCPUs (AMD EPYC).", "Our DFT code, HSE06 single point (14 atoms, 4×4×4 k-mesh): 36 s on 16 vCPUs (AMD EPYC).", "Our DFT code, r²SCAN single point with band energies (14 atoms, 5×5×5 k-mesh, bands at 4 k-points): 9 s on 4 vCPUs (AMD EPYC).", "Our DFT code, r²SCAN DFPT Γ-point phonons, permittivity and Born charges with their ground state (14 atoms, 5×5×5 k-mesh, further k-points of its own for the field's response): 59 s on 16 vCPUs (AMD EPYC).", "pydefect, finite-size charge corrections, 13 runs: 2 to 4 s each on 4 vCPUs (AMD EPYC), summing to 35 s.", "Its runs, timed or not, include those on the perfect crystal, and the semilocal search for the defect's structures."]}}